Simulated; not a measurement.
{"formula": "Pr3Au3Sb4", "space_group": "I-43d", "property": "Bader charges", "method": {"name": "r²SCAN+rVV10, with Bader's analysis of the density", "program": "our DFT code", "known_error": "In our tests on ten compounds of lanthanides with 4f in the core, our DFT code's charge on the lanthanide was 0.03 to 0.08 e higher than VASP's, and no other element's differed by more."}, "notes": ["A Bader charge is not an oxidation state: in a salt it's usually smaller, and in an alloy it also counts how the atoms share the space.", "Our own script averages the atoms' charges, and gives any maximum of the density on a bond between two like atoms of a non-metal or metalloid to those atoms.", "The values leave out spin–orbit coupling.", "The remaining notes are on the crystal's structure and ground state.", "Pr is calculated as trivalent, with its 4f electrons held in the core, so their moment and levels are left out. Its PAW file is pslibrary's, regenerated with an added f projector that was set by agreement with VASP.", "Without spin–orbit coupling, a narrow gap in r²SCAN+rVV10 of a compound of Sb, Te, Hg or Tl can be too wide as well as too narrow.", "With spin–orbit coupling a gap in r²SCAN+rVV10 is usually too narrow, so it needn't be nearer the real one than the gap without.", "The ground state's values with spin–orbit coupling are our DFT code's without it, plus the changes that VASP finds in r²SCAN, since our DFT code can't add it with our PAW files that hold 4f electrons in the core."], "caution": "The crystal's structure or ground state is in some doubt; see the notes after the results.", "values": {"mean_charges_e": {"Pr": 1.65, "Au": -1.05, "Sb": -0.45}, "mean_basin_volumes_Å3": {"Pr": 20.8, "Au": 24.7, "Sb": 29.9}}, "structure": {"cell": {"a": 10.079}, "sites": [["Pr", "12a", 0.375, 0, 0.25], ["Au", "12b", 0.875, 0, 0.25], ["Sb", "16c", 0.0852, 0.0852, 0.0852]], "relaxed_in": "r²SCAN+rVV10", "starting_structure": "a calculated one from the Materials Project"}, "ground_state": {"method": "r²SCAN+rVV10", "program": "our DFT code", "energy_above_hull_meV_per_atom": 0, "magnetic_order_without_4f_moments": "none"}, "notes_on_the_results": {"notes": ["The remaining notes are on the crystal's structure and ground state.", "The ground state's band edges weren't searched for again with spin–orbit coupling, so its gap with that may be too wide."]}, "run_times": {"this_property": ["Our DFT code, r²SCAN+rVV10 single point with Bader charges (20 atoms, 5×5×5 k-mesh): 65 s on 4 vCPUs (AMD EPYC)."]}}